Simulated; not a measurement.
{"formula": "HfAl2Ge", "space_group": "I4/mmm", "property": "plasma frequency and Fermi velocity", "method": {"name": "r²SCAN", "program": "The DFT code and BoltzTraP2 26.3.1", "known_error": "In our tests on 28 metals, its plasma frequencies missed the measured ones by 13% in the median and were mostly too high, most of all in the magnets Fe and FeSn, at 1.7 and 2.6 times the measured."}, "notes": ["BoltzTraP2 interpolated the bands from 278 irreducible k-points. The sums over the Fermi surface are at 300 K, without spin–orbit coupling. The plasma frequency is Drude's, unscreened. All electrons are taken to have one mean free path λ, which isn't calculated. Correlations that make electrons heavier are left out."], "values": {"plasma_frequency_eV": 5.05, "rms_fermi_velocity_1e5_m_per_s": 6.74, "resistivity_times_mean_free_path_1e-16_ohm_m2": 13.7, "lowest_plasma_frequency_eV": 4.74, "highest_plasma_frequency_eV": 5.63, "resistivity_times_mean_free_path_along_best_axis_1e-16_ohm_m2": 11.6, "resistivity_times_mean_free_path_along_worst_axis_1e-16_ohm_m2": 15.0}, "structure": {"cell": {"a": 3.862, "c": 9.057}, "sites": [["Hf", "2a", 0, 0, 0], ["Al", "4d", 0, 0.5, 0.25], ["Ge", "2b", 0, 0, 0.5]], "relaxed_in": "r²SCAN", "starting_structure": "a calculated one from the Alexandria database"}, "ground_state": {"method": "r²SCAN", "program": "dft", "energy_above_hull_meV_per_atom": 33, "magnetic_order": "none"}, "notes_on_the_results": {"notes": ["The plasma frequency is 4.74 eV in the ab plane and 5.63 along c, with a root mean square of 5.05. On their own k-mesh, these sums have 0.36 states per eV and atom at the Fermi level.", "The resistivity times λ is 15.0 × 10⁻¹⁶ Ω m² in the ab plane and 11.6 along c, with a harmonic mean of 13.7."]}, "run_times": {"this_property": ["r²SCAN single point with band energies, 3 runs (4 atoms, 600 k-points): from 7 s (bands at 108 k-points) to 13 s (bands at 320 k-points) on 4 vCPUs (AMD EPYC), summing to 29 s.", "BoltzTraP2, band interpolation and Boltzmann transport, 2 runs (4 atoms, 3 bands): 8 s (278 irreducible k-points) and 11 s (108 irreducible k-points) on 4 vCPUs (AMD EPYC).", "Together these used 3.2 vCPU-minutes."]}}